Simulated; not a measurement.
{"formula": "Ba2TaAs3", "space_group": "Cmce", "property": "spin–orbit splittings at the band edges", "method": {"name": "r²SCAN with spin–orbit coupling", "program": "dft", "known_error": "In our tests on 11 semiconductors with no atom heavier than tellurium, r²SCAN's split-off energies were typically 5% under the measured ones (in Carrier and Wei, arXiv:cond-mat/0403409), while its gaps are usually too narrow, and its spin splittings have had only one test against measurement (Sakano et al., arXiv:1205.3005)."}, "notes": ["The bands, and so the gap, were made self-consistent with spin–orbit coupling, with no atom moved.", "The crystal has an inversion, which with time reversal keeps every level twofold, so no band's spins are split.", "Coordinates of k are in the reciprocal axes of the conventional cell."], "caution": "The crystal's structure or ground state is in some doubt; see the notes after the results.", "structure": {"cell": {"a": 7.089, "b": 13.721, "c": 15.904}, "sites": [["Ba", "8f", 0, 0.0478, 0.1572], ["Ba", "8f", 0, 0.1428, 0.5718], ["Ta", "8f", 0, 0.243, 0.8401], ["As", "8e", 0.25, 0.3225, 0.25], ["As", "8f", 0, 0.0829, 0.3659], ["As", "8f", 0, 0.1484, 0.9676]], "relaxed_in": "r²SCAN+rVV10", "starting_structure": "a guess, made by putting other elements into another crystal's structure, and relaxing or resizing it with learned potentials"}, "values": {"r²SCAN_gap_without_the_coupling_eV": 0.43, "r²SCAN_gap_with_the_coupling_eV": 0.42, "valence_top_at": "zone-boundary point k = (0, 1, 0)", "conduction_bottom_at": "Γ", "valence_spin_splitting_meV": 0, "valence_spin_splitting_coefficient_α_eV_Å": 0, "conduction_spin_splitting_meV": 0, "conduction_spin_splitting_coefficient_α_eV_Å": 0}, "ground_state": {"method": "r²SCAN+rVV10", "program": "dft", "energy_above_hull_meV_per_atom": 19, "magnetic_order": "none"}, "notes_on_the_results": {"notes": ["Without the coupling, neither edge is a threefold level that lies clear of the other bands, so no split-off energy is given.", "The remaining notes are on the crystal's structure and ground state.", "The crystal lies 19 meV per atom above another structure of this formula, one built by analogy with a form of Ba₂TiAs₃, in space group Cmcm.", "In r²SCAN+rVV10, a gap as narrow as this crystal's is often half the real one, or less."]}, "run_times": {"this_property": ["r²SCAN single point (24 atoms, 16 k-points): 34 s on 4 vCPUs (Intel Xeon).", "r²SCAN single point (24 atoms, 81 k-points): 33 s on 16 vCPUs (Intel Xeon).", "r²SCAN single point with band energies, 2 runs (24 atoms, 30 k-points): 35 s (bands at 15 k-points) and 89 s (bands at 57 k-points) on 16 vCPUs (Intel Xeon).", "r²SCAN+SOC single point with band energies (24 atoms, 24 k-points, with a search for the band edges over many further k-points): 83 s on 16 vCPUs (Intel Xeon).", "Together these used 66 vCPU-minutes."]}}